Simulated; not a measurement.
{"formula": "Al4SnS7", "space_group": "Pc", "property": "Mössbauer parameters", "of": {"nucleus": "119Sn"}, "method": {"name": "r²SCAN", "program": "dft", "known_error": "In our tests its isomer shifts missed 27 measured ones by 0.12 mm/s on average, and its splittings were typically a quarter off, and too large for tin(II)."}, "notes": ["The parameters are for atoms at rest. Velocities are for the γ ray of 23.87 keV. The splitting has the sign of eQVzz, for the excited level's tabulated quadrupole moment Q of −132 mb (Stone, IAEA, INDC(NDS)-0833, 2021).", "The isomer shift is against CaSnO₃ or SnO₂, from the density at the nucleus by a straight line that is fitted to the measured shifts of 27 sites. How well it ranks similar crystals hasn't been tested.", "Spin–orbit coupling is left out, which can move the gradients at and beside Sn. In our tests it moved some heavy elements' by next to nothing, and Bi's in Bi₂Se₃ by over half.", "The remaining notes are on the crystal's structure and ground state.", "The gap in r²SCAN is typically 20 to 30% too narrow, by our tests."], "structure": {"cell": {"a": 7.304, "b": 6.405, "c": 12.457, "beta": 106.12}, "sites": [["Al", "2a", 0, 0.0602, 0], ["Al", "2a", 0.249, 0.424, 0.5068], ["Al", "2a", 0.3688, 0.2471, 0.2401], ["Al", "2a", 0.5043, 0.0725, 0.0016], ["Sn", "2a", 0.8462, 0.3676, 0.1958], ["S", "2a", 0.0922, 0.0666, 0.1895], ["S", "2a", 0.2184, 0.2433, 0.9328], ["S", "2a", 0.3605, 0.423, 0.6901], ["S", "2a", 0.47, 0.2592, 0.4339], ["S", "2a", 0.5983, 0.0612, 0.1912], ["S", "2a", 0.7328, 0.2526, 0.9565], ["S", "2a", 0.9667, 0.2685, 0.4374]], "relaxed_in": "r²SCAN", "starting_structure": "a guess, made by putting other elements into another crystal's structure, and relaxing or resizing it with learned potentials"}, "values": {"sites": {"Sn": {"isomer_shift_mm_per_s": 3.56, "quadrupole_splitting_mm_per_s": 1.26, "Vzz_1e21_V_per_m2": -14.4, "asymmetry": 0.55, "Vzz_axis": "at 42° to its shortest bond (to S)"}}}, "ground_state": {"method": "r²SCAN", "program": "dft", "energy_above_hull_meV_per_atom": 0, "magnetic_order": "none"}, "notes_on_the_results": {"notes": ["By Löwdin's projections, Sn's valence shell holds 1.85 s and 1.55 p electrons, of which the p orbital along the axis of Vzz holds 0.63 electrons, and the two across it 0.46 each on average. These counts move charge from anions to cations, so they compare only between sites with like neighbours, and to about 0.03 electron. In our tests an imbalance of under 0.2 electron followed the gradient poorly. In a few test crystals an s electron was worth about +3.6 mm/s of shift, and a p electron −0.4."]}, "run_times": {"this_property": ["r²SCAN single point with electric field gradients (24 atoms, 72 k-points): 16 s on 16 vCPUs (AMD EPYC).", "r²SCAN single point (24 atoms, 72 k-points): 18 s on 16 vCPUs (AMD EPYC).", "Together these used 9.1 vCPU-minutes."]}}